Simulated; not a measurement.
{"film": "amorphous In–Ga–Zn oxide (In:Ga:Zn = 2:1:3)", "defect": "one H in an oxygen vacancy", "method": "Plane-wave PAW DFT in VASP 6.6.1, with the potentials In_d, Ga_d_GW, Zn, O and H, at 450 eV, in a periodic amorphous cell of about 72 metal atoms, made self-consistent at the one k-point (¼, ¼, ¼). Each run begins with a rough one in PBEsol, which in a charged cell gives a BRMIX warning, as it starts from neutral atoms. Every run is a single point at a structure that r²SCAN relaxed in our DFT code, in a cell that a learned potential had quenched. A defect's structure is a minimum from a search about one site. It needn't be the lowest there, nor its charge the stable one. The cell has one defect for about 100 O, and a uniform background cancels any charge. Its O are matched to the perfect film's by the least movement, which also names any vacant site, and a distance from the defect is from the nearest of that site and its H. r²SCAN and LAK are meta-GGAs, and HSE06 is a screened hybrid. A shift is a core electron's binding energy, as XPS sees it, less its element's mean in the perfect cell. An initial-state shift has no hole, and is that of the depth of r²SCAN's 1s level, for the metals too. A shift with the hole comes from the cost in total energy of taking an electron from one atom's O 1s, In 3d, Ga 2p or Zn 2p shell and out of the cell, while the valence electrons relax, without spin, and the atoms and the other core electrons are held. That cost less the 1s level's depth is set against its mean over eight O, or two atoms of that metal, drawn at random from the perfect cell, and the difference is added to the initial-state shift. A defect's cell is aligned with the perfect one on the levels of the half of the atoms that lie furthest from the defect. The atoms described are any hydroxyl's O, the nearest metal to any H on metal and, where electrons are trapped, the nearby metal or pair of metals whose spheres gain most s electrons in r²SCAN. Beside an H, those must also match the metals that hold the electrons in our DFT code. If that leaves no O or no metal, the most changed one is added, which is that within 4 Å whose 1s level the defect moves most, up or down. In, Ga and Zn count as bonded to O within 2.65, 2.35 and 2.5 Å, and to H within 2.45, 2.2 and 2.25, and H to O within 1.3.", "film's_making": "The film is modelled by 7 cubic, periodic and stoichiometric cells of 162 atoms, with no surface and no hydrogen of their own. A learned potential cooled each from a melt, at 10 K/ps from 1,900 to 700 K, at no pressure. 3 more of this film's cells were dropped for beginning to crystallise. r²SCAN relaxed the cells to zero pressure, though a cube keeps a shear stress of about 1 GPa, and aged them: it put a vacancy (neutral, and +2) or a proton at each O, or a hydride beside each metal atom, relaxed, undid that and relaxed again, and kept any form that was over 0.04 eV lower with no O–O or metal–metal bond. A wider search can still find lower ones. A sputtered or ALD film isn't made so, and its structure may differ.", "known_errors": "An initial-state shift can have the wrong sign beside a defect: in our first 450 or so defects, r²SCAN's hole added 0.4 to 1.0 eV at a hydroxyl, and took 0.3 to 1.0 eV from a metal with trapped electrons, 0.2 ± 0.1 from a hydride's metal and 0.1 ± 0.2 from an O beside a vacancy. Beside a charged defect that was alone, with no free carriers, the shifts would be roughly 0.2 eV higher for each positive charge and lower for each negative one, which can be 100% of them, and that isn't added. The few drawn atoms leave the zero of the shifts with a hole unsure by about 0.04 eV, or 8% of a shift of 0.5 eV. In five defects' cells, a cutoff of 600 eV or four k-points moved r²SCAN's shifts by at most 0.01 eV, or 2% of their mean size. Between gases, such shifts were within about 5% of those of PySCF with all electrons, though each metal had only two or three gases. No larger cell was tried, and no second code has repeated a film.", "lab_check": "Against hydroxyls' measured O 1s shifts in eight crystalline hydroxides and oxyhydroxides, r²SCAN's were 14% (0.16 eV) off on average, mostly too small, which passes our bar of 25%. LAK's and HSE06's were 12% off. In amorphous InGaZnO₄, ZnGa₂O₄ and ZnAl₂O₄, seven separations of O 1s from a metal's line, less the same in that metal's own oxide, were 92% (0.23 eV) off in r²SCAN, which misses that bar, though the sources themselves scatter by 0.1 to 0.3 eV. The shifts of metal–metal bonds in GaSe and InSe had the right sign and were 33% too small, but are too few for a test. No shift at a vacancy or a hydride was checked.", "series": "XPS shifts: single H atoms in oxygen vacancies in amorphous In–Ga–Zn oxide (In:Ga:Zn = 2:1:3)", "cell": {"name": "cell 5, site 88", "atoms_with_no_defect": "In24 Ga12 Zn36 O90", "side_Å": 12.71, "film's_density_g/cm³": 6.06}, "charge": "+1", "hydrogen_is": "H on metal", "metals_about_the_vacant_site_in_the_perfect_film": "InZn2", "atoms_within_4_Å_of_the_defect_or_described_below,_by_their_numbers_in_this_cell,_xyz_in_Å": "the vacant site: -0.26 -0.04 -0.04; H 161: 0.00 0.00 0.00; Zn 62: 1.09 0.21 -1.25; In 19: 0.60 -0.03 1.81; Zn 63: -2.85 -0.04 -0.43; O 126: 2.32 1.15 1.38; O 150: 0.22 1.16 -2.70; O 77: 1.96 -1.53 -1.62; O 117: -2.72 -1.75 0.48; O 139: -0.85 -0.97 2.87; O 138: -2.65 1.90 -0.74; Zn 46: 2.66 -1.96 0.03; O 89: 0.25 -3.35 0.04; O 98: -2.67 -0.20 -2.38; O 114: 2.35 -1.42 1.97; Zn 37: -1.65 1.73 -2.56; Zn 59: 0.52 -2.78 -1.88; O 118: 2.90 0.89 -1.79; O 159: 0.18 1.52 3.28; Ga 30: -1.63 -3.38 0.41; Zn 64: -2.08 -1.99 -2.53; Zn 57: 3.30 1.83 -0.20; Zn 68: -2.68 -1.49 2.52; Ga 25: -1.94 3.37 0.17; O 91: -0.16 3.87 0.20; O 160: -0.36 -1.97 -3.44", "atoms": [{"line": "O 1s of atom 117", "is": "the most changed O within 4 Å", "neighbours_(and_how_many_O_each_metal_has)": "Zn at 1.94 Å (4 O), Ga at 1.96 Å (5 O), Zn at 2.03 Å (4 O), Zn at 2.06 Å (5 O)", "from_the_defect_Å": 3.04, "in_the_perfect_film": "Ga at 1.94 Å (5 O), Zn at 2.00 Å (4 O), Zn at 2.00 Å (4 O), Zn at 2.05 Å (4 O)", "moved_from_there_Å": 0.01, "initial-state_shift_in_r²SCAN_eV": 0.78, "of_which_the_change_from_the_perfect_film_eV": 0.27, "shift_with_the_hole_eV": {"r²SCAN": 0.67, "LAK": 0.67, "HSE06": 0.68}}, {"line": "Zn 2p of atom 62", "is": "the nearest metal to an H on metal", "neighbours": "O at 1.94, 1.98 and 2.01 Å; H at 1.67 Å; nearest metal Zn at 2.79 Å", "from_the_defect_Å": 1.67, "in_the_perfect_film": "O at 1.88, 1.99, 2.00 and 2.03 Å; nearest metal Zn at 2.76 Å", "moved_from_there_Å": 0.09, "initial-state_shift_in_r²SCAN_eV": 0.89, "of_which_the_change_from_the_perfect_film_eV": 0.99, "shift_with_the_hole_eV": {"r²SCAN": 0.51, "LAK": 0.48, "HSE06": 0.51}}], "other_atoms_within_4_Å": {"columns": "the atom (and its neighbours), its distance from the defect in Å, its initial-state shift in r²SCAN, and the change in that from the perfect film, in eV", "rows": ["In 19 (4 O and 1 H, was 5 O) 1.91 0.47 0.72", "Zn 63 (4 O) 2.62 0.79 0.68", "O 126 (In3Zn) 2.94 -0.10 0.05", "O 150 (Zn4) 2.95 0.09 0.21", "O 77 (Zn4) 2.97 0.18 0.23", "O 139 (In2Zn) 3.11 -0.53 0.23", "O 138 (GaZn3) 3.16 0.70 0.26", "Zn 46 (4 O) 3.30 0.39 0.08", "O 89 (InGaZn) 3.35 0.11 0.05", "O 98 (InZn3) 3.36 0.07 0.20", "O 114 (In2GaZn) 3.38 0.58 0.10", "Zn 37 (5 O) 3.38 -0.22 0.04", "Zn 59 (5 O) 3.39 -0.19 0.05", "O 118 (Zn4) 3.52 -0.22 0.09", "O 159 (In4) 3.62 -0.19 0.05", "Ga 30 (5 O) 3.63 0.23 0.05", "Zn 64 (4 O) 3.65 -0.14 -0.03", "Zn 57 (4 O) 3.78 -0.24 0.06", "Zn 68 (5 O, was 4 O) 3.81 -0.33 0.07", "Ga 25 (4 O) 3.82 0.07 0.07", "O 91 (InGaZn) 3.88 -0.01 0.03", "O 160 (InZn3) 3.90 -0.46 -0.01"]}, "initial-state_shifts_in_r²SCAN_of_the_cell's_89_O": {"mean_change_from_the_perfect_film_of_the_13_within_4_Å_eV": 0.13, "greatest_eV": {"here": 0.79, "at_the_same_sites_in_the_perfect_film": 0.69}, "number_over_+0.8_eV": {"here": 0, "at_the_same_sites_in_the_perfect_film": 0}}, "rough_addition_to_the_shifts_beside_the_defect_if_it_were_alone,_with_no_background_or_free_carriers,_as_a_point_charge_in_the_film's_calculated_static_permittivity_eV": 0.18, "mean_seconds_for_one_hole_on_16_vCPUs,_with_the_last_two_starting_from_r²SCAN's_orbitals": {"the start in PBEsol": 210, "r²SCAN": 356, "LAK": 450, "HSE06": 2298}, "run_times": ["r²SCAN ground state, with core levels and field gradients, in VASP, 2 runs (162 atoms): 600 to 653 s each on 16 vCPUs (AMD EPYC).", "single points with a core hole in r²SCAN, then LAK, then HSE06, in VASP, 2 runs (162 atoms): 3,145 to 3,485 s each on 16 vCPUs (Intel Xeon).", "LAK ground state, with core levels and field gradients, in VASP (162 atoms): 802 s on 16 vCPUs (Intel Xeon).", "HSE06 ground state, with core levels and field gradients, in VASP (162 atoms): 2,934 s on 16 vCPUs (Intel Xeon)."]}